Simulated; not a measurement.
{"formula": "Sc5Co4In", "space_group": "P4/mmm", "property": "magnetocrystalline anisotropy and orbital moments", "method": {"name": "r²SCAN with spin–orbit coupling, in the projected form, by second variation, summed by tetrahedra", "program": "dft", "known_error": "On 20 ferromagnetic metals in our tests, given their measured structures and orders, it had the measured easy direction for 16 and the anisotropy constant within a factor of two for 10, but another order can reverse its sign. r²SCAN has no unique form for spins that can tilt. On 60 random magnets with small cells, in the DFT code but with smearing, older PAW data and coarser k-meshes, the spin–orbit part in its multicollinear form, which we trust less, differed from the projected form's by a median of 21%, and had the other sign for 6. In the projected form, second variation came within 10% of self-consistent runs for 56 of the 58 of those that had both."}, "notes": ["The anisotropy is for 0 K, and includes the dipolar energy. We haven't tested the orbital moments against measurements.", "An element's sites are numbered as they come in the structure.", "The remaining notes are on the crystal's structure and ground state.", "r²SCAN puts the magnetic metals Cr, Fe and Co too low in energy beside many of their compounds, so one that has been made can seem unstable, most of all where that element is among its competing phases.", "r²SCAN can give a metal moments that are too large, or that the real one lacks, and can choose the wrong order."], "caution": "The crystal's structure or ground state is in some doubt; see the notes after the results.", "structure": {"cell": {"a": 3.186, "c": 16.73}, "sites": [["Sc", "1a", 0, 0, 0], ["Sc", "2g", 0, 0, 0.186], ["Sc", "2g", 0, 0, 0.3705], ["Co", "2h", 0.5, 0.5, 0.0939], ["Co", "2h", 0.5, 0.5, 0.2844], ["In", "1d", 0.5, 0.5, 0.5]], "relaxed_in": "r²SCAN", "starting_structure": "a calculated one from the Alexandria database"}, "values": {"anisotropy_constant_MJ_per_m3": -0.067, "anisotropy_energy_meV_per_magnetic_atom": -0.018, "easy_plane_at_right_angles_to": "c", "direction_is_clear_of_the_k_point_error": true, "spin_magnetisation_T": 0.12, "orbital_moments_μB": {"spins along c": {"Sc1": -0.01, "Sc2": -0.01, "Sc3": -0.008, "Co1": 0.043, "Co2": 0.045, "In": -0.003}, "spins along a": {"Sc1": -0.01, "Sc2": -0.009, "Sc3": -0.004, "Co1": 0.043, "Co2": 0.049, "In": -0.002}}}, "ground_state": {"method": "r²SCAN", "program": "dft", "energy_above_hull_meV_per_atom": 4, "magnetic_order": "ferromagnetic", "kind_of_order_is_decided_in_this_method": false}, "notes_on_the_results": {"notes": ["Spin–orbit coupling is added to the collinear state by second variation. In r²SCAN the spin moments within atomic spheres are Sc1 −0.43, Sc2 −0.37, Sc3 −0.20, Co1 1.24, Co2 1.36, In 0.04 μB. The magnetic atoms are taken to be those of Co1 and Co2.", "The spins lie in the plane at right angles to c. Along c they cost 0.0177 meV per magnetic atom more, so K = −0.067 MJ/m³, to within about 0.014 from the k-points and how they are summed.", "In meV per magnetic atom, the energy along a less that along c is made of −0.0178 from spin–orbit coupling in second variation with smearing, +0.0011 from removing the smearing and −0.0010 from the dipolar fields between the atoms (without a sample's shape). Half the change in each element's spin–orbit energy is Sc +0.0044, Co −0.0139, In −0.0080. That splits what two elements cause together equally between them, and would add up to the first part if second order were exact.", "Orbital moments are means over a site's atoms, projected on orthogonalised (Löwdin) atomic orbitals, in second variation, and positive where parallel to the atom's spin.", "The anisotropy field 2|K|/M would be 1.42 T, but no field, magnetic hardness or energy product is given as a value where μ₀M is under 0.2 T.", "The dipolar part is summed over the spin density of the run without spin–orbit coupling. It leaves out each atom's field on itself, taking an atom to be all the points that lie nearest to it. With touching spheres as the atoms, it would be −0.0009 meV per magnetic atom, in place of −0.0010.", "In its projected form, r²SCAN sees the spin density only along the direction that is being tested, so a tilt of the spins away from that direction has no exchange field.", "The finest k-mesh has 2,304 points. The directions' energies are summed on it by tetrahedra, which have no smearing but converge more slowly with the k-mesh. The density, the spin and orbital moments and the elements' shares have a Gaussian smearing of 0.1 eV. The PAW data and the cutoff, of 561 eV, are the defaults of the DFT code.", "The remaining notes are on the crystal's structure and ground state.", "The magnetic order is undecided, since the lowest states are too close to rank with confidence."]}, "run_times": {"this_property": ["r²SCAN single point (10 atoms, 288 k-points, spin-polarised): 42 s on 4 vCPUs (Intel Xeon).", "NumPy and SciPy, dipolar sum over the spin density: 9 s on 4 vCPUs (Intel Xeon).", "r²SCAN single point with force-theorem magnetic anisotropy, continued from the converged state (10 atoms, 288 k-points, 2,304-point k-mesh for the non-self-consistent bands, spin-polarised): 6.0 min on 4 vCPUs (Intel Xeon).", "Together these used 27 vCPU-minutes."]}}